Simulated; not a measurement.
{"material": "YScO₃/NaNbO₃ on NaNbO₃(001)", "family": "junctions of perovskite oxides", "design": {"substrate": "NaNbO3", "face": "001", "first": "YScO3", "second": "NaNbO3"}, "junction": "YScO₃/NaNbO₃ on NaNbO₃(001)", "structure": "perovskite", "substrate": "NaNbO₃", "face": "(001)", "method": {"program": "dft", "version": "0.2.0 for most permittivities and relaxations of superlattices", "settings": "PAW at 520 eV. Each layer is relaxed in r²SCAN as a strained bulk crystal. Its band edges are those of a dielectric-dependent hybrid, which is PBE0 with its share of exact exchange set once to the inverse of the layer's electronic permittivity in r²SCAN. r²SCAN adds the shifts from a finer k-mesh and from spin–orbit coupling. The potentials at the atoms of an r²SCAN superlattice line up the two layers, whose middles are held while the interfaces relax, and the barriers are the mean of its two interfaces'."}, "check_against_measurements": {"summary": "The barrier for holes was compared with five measured junctions (Schafranek et al., 2011; Treske et al., 2015; Baniecki et al., 2017; Kim et al., 2019; Hoffmann et al., 2026), which are too few for a verdict. Two of the five are photoemission values that their authors think 0.3 and 0.4 eV too small, and two more junctions were left out since laboratories disagree. Its mean error was 0.58 eV in a value, more than the measured values' mean size of 0.34 eV, and 0.43 eV in a change between two junctions, which beats predicting no change (0.73 eV) only through one of the five. Two barriers calculated as 1.1 eV were measured as 0.16 and 0.30 eV, and one calculated as −0.54 eV as 0.15 eV. HSE06, which hadn't been chosen beforehand, did better on the same five, with 0.37 eV in a value and 0.16 eV in a change. The barrier for electrons did worse than predicting no change, with a mean error of 1.2 eV on six junctions, whose values were derived from valence offsets and gaps, or from tunnelling fits that their authors call underestimates (Kim et al., 2017 and 2019; Cho et al., 2021). Alloys and the gaps are unchecked.", "properties": {"barrier for holes": {"bar": "missed, with too few cases, an error in a change of 0.43 eV, against a bar of 0.35 and 0.73 for predicting no change, and an error in a value of 0.58 eV, against a bar of 0.17", "least_change_taken_as_resolved": "0.75 eV"}}, "failed": {"barrier for electrons": "an error in a change of 0.83 eV, against a bar of 0.13 and 0.27 for predicting no change"}}, "warnings": "An alloy is one small ordered cell, the interfaces are undoped, and the atoms don't vibrate. Whether a layer could be grown, or would relax its strain, separate or take another structure, is untested. Each bulk layer keeps a centre of inversion, so a ferroelectric is calculated unpolarised. The superlattice's free planes can polarise. In five junctions with a titanate, barring their moves in the plane changed the r²SCAN line-up by up to 0.05 eV. Relaxed in the DFT code's r²SCAN, eleven alloys' lattice constants lay from 0.1% below to 0.8% above the interpolated ones, so an alloy's strains can be out by that much. Two B cations in equal amounts are in rock-salt order, whose gap may be far from a random alloy's. The layers share an AO plane at one interface and a BO₂ plane at the other, and the barriers are the mean of the two. Those planes leave no charge even where the cations' valences differ, so any electron gas is left out.", "definitions": "The barrier for electrons is the second layer's conduction edge less the first's, and that for holes is the first's valence edge less the second's. Of the four methods, the last is the result, and the only one that the check against measurements speaks of. The substrate only sets the lattice in the plane. Strain is positive under tension, against a lattice that in an alloy is interpolated linearly between calculated ones.", "barriers_from_the_first_layer_into_the_second_eV": {"r²SCAN": {"electrons": -3.017, "holes": 0.473}, "HSE06": {"electrons": -3.37, "holes": 0.44}, "dielectric-dependent hybrid": {"electrons": -3.477, "holes": 0.149}, "that hybrid with spin–orbit coupling": {"electrons": -3.496, "holes": 0.152}}, "calculated_alignment": "staggered (type II)", "layers": [{"material": "YScO₃", "is_an_ordered_model_of_an_alloy": false, "strains_along_the_cell_vectors_in_the_plane_percent": [-1.47, -1.47], "principal_strains_in_the_plane_percent": [-1.47, -1.47], "strain_along_the_growth_percent": 1.81, "mean_bonds_A": {"Sc–O": 2.09}, "mean_B_O_B_angles_degrees": {"in the plane": 140.6, "across the plane": 138.4}, "electronic_permittivity_r2scan": 4.34, "share_of_exact_exchange": 0.23, "orbitals_of_the_edges_r2scan": {"valence": {"O 2p": 0.965, "Y 4p": 0.006, "Y 4d": 0.025}, "conduction": {"O 2p": 0.058, "Sc 3d": 0.845, "Y 4d": 0.096}}, "gap_eV": {"r²SCAN": 5.036, "HSE06": 6.331, "dielectric-dependent hybrid": 6.879, "that hybrid with spin–orbit coupling": 6.875}, "structure_before_relaxing_A": {"symbols": ["O", "O", "O", "O", "O", "O", "O", "O", "O", "O", "O", "O", "Sc", "Sc", "Sc", "Sc", "Y", "Y", "Y", "Y"], "cell": [[5.492, 0.0, 0.0], [0.0, 5.492, 0.0], [0.0, 0.0, 7.95341]], "positions": [[1.2357, 1.5103, -0.198831], [3.9817, 1.2357, 0.198831], [1.5103, 4.2563, -0.198831], [4.2563, 3.9817, 0.198831], [0.274606, 0.0, 1.988353], [2.471394, 2.746, 1.988353], [1.2357, 1.5103, 4.175536], [3.9817, 1.2357, 3.777874], [1.5103, 4.2563, 4.175536], [4.2563, 3.9817, 3.777874], [-0.274606, 0.0, 5.965058], [3.020606, 2.746, 5.965058], [0.0, 0.0, 0.0], [2.746, 2.746, 0.0], [0.0, 0.0, 3.976705], [2.746, 2.746, 3.976705], [2.746, 0.0, 1.988353], [0.0, 2.746, 1.988353], [2.746, 0.0, 5.965058], [0.0, 2.746, 5.965058]]}, "structure_after_relaxing_A": {"symbols": ["O", "O", "O", "O", "O", "O", "O", "O", "O", "O", "O", "O", "Sc", "Sc", "Sc", "Sc", "Y", "Y", "Y", "Y"], "cell": [[5.492, 0.0, 0.0], [0.0, 5.492, 0.0], [0.0, 0.0, 8.02574]], "positions": [[1.080258, 1.666104, 7.467557], [3.826258, 1.079896, 0.558183], [1.665742, 4.412104, 7.467557], [4.411742, 3.825896, 0.558183], [0.703659, 0.291815, 2.006435], [2.042341, 3.037815, 2.006435], [1.080258, 1.666104, 4.571053], [3.826258, 1.079896, 3.454687], [1.665742, 4.412104, 4.571053], [4.411742, 3.825896, 3.454687], [4.788341, -0.291815, 6.019305], [3.449659, 2.454185, 6.019305], [0.0, 0.0, -0.0], [2.746, 2.746, -0.0], [0.0, -0.0, 4.01287], [2.746, 2.746, 4.01287], [2.85505, -0.306498, 2.006435], [-0.10905, 2.439502, 2.006435], [2.63695, 0.306498, 6.019305], [0.10905, 3.052498, 6.019305]]}}, {"material": "NaNbO₃", "is_an_ordered_model_of_an_alloy": false, "strains_along_the_cell_vectors_in_the_plane_percent": [0.0, 0.0], "principal_strains_in_the_plane_percent": [0.0, 0.0], "strain_along_the_growth_percent": 0.15, "mean_bonds_A": {"Nb–O": 1.984}, "mean_B_O_B_angles_degrees": {"in the plane": 156.2, "across the plane": 157.5}, "electronic_permittivity_r2scan": 5.57, "share_of_exact_exchange": 0.18, "orbitals_of_the_edges_r2scan": {"valence": {"O 2p": 0.995}, "conduction": {"O 2p": 0.02, "Nb 4d": 0.98}}, "gap_eV": {"r²SCAN": 2.491, "HSE06": 3.401, "dielectric-dependent hybrid": 3.551, "that hybrid with spin–orbit coupling": 3.531}, "structure_before_relaxing_A": {"symbols": ["O", "O", "O", "O", "O", "O", "O", "O", "O", "O", "O", "O", "Nb", "Nb", "Nb", "Nb", "Na", "Na", "Na", "Na"], "cell": [[5.492, 0.0, 0.0], [0.0, 5.492, 0.0], [0.0, 0.0, 7.767]], "positions": [[1.2357, 1.5103, -0.194172], [3.9817, 1.2357, 0.194172], [1.5103, 4.2563, -0.194172], [4.2563, 3.9817, 0.194172], [0.274605, 0.0, 1.94175], [2.471395, 2.746, 1.94175], [1.2357, 1.5103, 4.077672], [3.9817, 1.2357, 3.689328], [1.5103, 4.2563, 4.077672], [4.2563, 3.9817, 3.689328], [-0.274605, 0.0, 5.82525], [3.020605, 2.746, 5.82525], [0.0, 0.0, 0.0], [2.746, 2.746, 0.0], [0.0, 0.0, 3.8835], [2.746, 2.746, 3.8835], [2.746, 0.0, 1.94175], [0.0, 2.746, 1.94175], [2.746, 0.0, 5.82525], [0.0, 2.746, 5.82525]]}, "structure_after_relaxing_A": {"symbols": ["O", "O", "O", "O", "O", "O", "O", "O", "O", "O", "O", "O", "Nb", "Nb", "Nb", "Nb", "Na", "Na", "Na", "Na"], "cell": [[5.492, 0.0, 0.0], [0.0, 5.492, 0.0], [0.0, 0.0, 7.778423]], "positions": [[1.157296, 1.586219, 7.504039], [3.903296, 1.159781, 0.274384], [1.588704, 4.332219, 7.504039], [4.334704, 3.905781, 0.274384], [0.378825, 0.0788, 1.944606], [2.367175, 2.8248, 1.944606], [1.157296, 1.586219, 4.163596], [3.903296, 1.159781, 3.614827], [1.588704, 4.332219, 4.163596], [4.334704, 3.905781, 3.614827], [5.113175, -0.0788, 5.833817], [3.124825, 2.6672, 5.833817], [0.0, 0.0, 0.0], [2.746, 2.746, 0.0], [0.0, 0.0, 3.889212], [2.746, 2.746, 3.889212], [2.76363, -0.13795, 1.944606], [-0.01763, 2.60805, 1.944606], [2.72837, 0.13795, 5.833817], [0.01763, 2.88395, 5.833817]]}}], "superlattice": {"thicknesses_A": {"NaNbO₃": 21.4, "YScO₃": 26.1}, "atoms_held": [1, 3, 6, 8, 11, 14, 17, 20, 23, 26, 29, 31, 34, 36, 39, 42, 45, 48, 51, 53, 56, 59, 63, 66, 70, 73, 76, 79, 82, 85, 89, 92, 95, 98, 102, 105, 108, 111, 115, 118], "structure_before_relaxing_A": {"symbols": ["O", "O", "O", "O", "O", "O", "O", "O", "O", "O", "O", "O", "O", "O", "O", "O", "O", "O", "O", "O", "O", "O", "O", "O", "O", "O", "O", "O", "O", "O", "O", "O", "O", "Nb", "Nb", "Nb", "Nb", "Nb", "Nb", "Nb", "Nb", "Nb", "Nb", "Nb", "Na", "Na", "Na", "Na", "Na", "Na", "Na", "Na", "Na", "Na", "Na", "O", "O", "O", "O", "O", "O", "O", "O", "O", "O", "O", "O", "O", "O", "O", "O", "O", "O", "O", "O", "O", "O", "O", "O", "O", "O", "O", "O", "O", "O", "O", "O", "O", "O", "O", "O", "O", "O", "O", "Sc", "Sc", "Sc", "Sc", "Sc", "Sc", "Sc", "Sc", "Sc", "Sc", "Sc", "Sc", "Sc", "Y", "Y", "Y", "Y", "Y", "Y", "Y", "Y", "Y", "Y", "Y", "Y", "Y"], "cell": [[5.492, 0.0, 0.0], [0.0, 5.492, 0.0], [0.0, 0.0, 47.474318]], "positions": [[1.157296, 1.586219, 47.199934], [1.157296, 1.586219, 7.504039], [1.157296, 1.586219, 15.282462], [3.903296, 1.159781, 8.052807], [3.903296, 1.159781, 15.83123], [1.588704, 4.332219, 47.199934], [1.588704, 4.332219, 7.504039], [1.588704, 4.332219, 15.282462], [4.334704, 3.905781, 8.052807], [4.334704, 3.905781, 15.83123], [0.378825, 0.0788, 1.944606], [0.378825, 0.0788, 9.723029], [0.378825, 0.0788, 17.501452], [2.367175, 2.8248, 1.944606], [2.367175, 2.8248, 9.723029], [2.367175, 2.8248, 17.501452], [1.157296, 1.586219, 4.163596], [1.157296, 1.586219, 11.942019], [1.157296, 1.586219, 19.720442], [3.903296, 1.159781, 3.614827], [3.903296, 1.159781, 11.39325], [3.903296, 1.159781, 19.171673], [1.588704, 4.332219, 4.163596], [1.588704, 4.332219, 11.942019], [1.588704, 4.332219, 19.720442], [4.334704, 3.905781, 3.614827], [4.334704, 3.905781, 11.39325], [4.334704, 3.905781, 19.171673], [5.113175, 5.4132, 5.833817], [5.113175, 5.4132, 13.61224], [3.124825, 2.6672, 5.833817], [3.124825, 2.6672, 13.61224], [3.124825, 2.6672, 21.390663], [-0.0, -0.0, -0.0], [-0.0, -0.0, 7.778423], [-0.0, -0.0, 15.556846], [2.746, 2.746, 7.778423], [2.746, 2.746, 15.556846], [-0.0, -0.0, 3.889212], [-0.0, -0.0, 11.667635], [-0.0, -0.0, 19.446058], [2.746, 2.746, 3.889212], [2.746, 2.746, 11.667635], [2.746, 2.746, 19.446058], [2.76363, 5.35405, 1.944606], [2.76363, 5.35405, 9.723029], [2.76363, 5.35405, 17.501452], [5.47437, 2.60805, 1.944606], [5.47437, 2.60805, 9.723029], [5.47437, 2.60805, 17.501452], [2.72837, 0.13795, 5.833817], [2.72837, 0.13795, 13.61224], [0.01763, 2.88395, 5.833817], [0.01763, 2.88395, 13.61224], [0.01763, 2.88395, 21.390663], [1.080258, 1.666104, 22.838915], [1.080258, 1.666104, 30.864655], [1.080258, 1.666104, 38.890395], [3.826258, 1.079896, 23.955281], [3.826258, 1.079896, 31.981021], [3.826258, 1.079896, 40.006761], [3.826258, 1.079896, 0.558183], [1.665742, 4.412104, 22.838915], [1.665742, 4.412104, 30.864655], [1.665742, 4.412104, 38.890395], [4.411742, 3.825896, 23.955281], [4.411742, 3.825896, 31.981021], [4.411742, 3.825896, 40.006761], [4.411742, 3.825896, 0.558183], [0.703659, 0.291815, 25.403533], [0.703659, 0.291815, 33.429273], [0.703659, 0.291815, 41.455013], [2.042341, 3.037815, 25.403533], [2.042341, 3.037815, 33.429273], [2.042341, 3.037815, 41.455013], [1.080258, 1.666104, 27.968151], [1.080258, 1.666104, 35.993891], [1.080258, 1.666104, 44.019631], [3.826258, 1.079896, 26.851785], [3.826258, 1.079896, 34.877525], [3.826258, 1.079896, 42.903265], [1.665742, 4.412104, 27.968151], [1.665742, 4.412104, 35.993891], [1.665742, 4.412104, 44.019631], [4.411742, 3.825896, 26.851785], [4.411742, 3.825896, 34.877525], [4.411742, 3.825896, 42.903265], [4.788341, 5.200185, 21.390663], [4.788341, 5.200185, 29.416403], [4.788341, 5.200185, 37.442143], [4.788341, 5.200185, 45.467883], [3.449659, 2.454185, 29.416403], [3.449659, 2.454185, 37.442143], [3.449659, 2.454185, 45.467883], [-0.0, 0.0, 23.397098], [-0.0, 0.0, 31.422838], [-0.0, 0.0, 39.448578], [2.746, 2.746, 23.397098], [2.746, 2.746, 31.422838], [2.746, 2.746, 39.448578], [2.746, 2.746, 0.0], [-0.0, 0.0, 27.409968], [-0.0, 0.0, 35.435708], [-0.0, 0.0, 43.461448], [2.746, 2.746, 27.409968], [2.746, 2.746, 35.435708], [2.746, 2.746, 43.461448], [2.85505, 5.185502, 25.403533], [2.85505, 5.185502, 33.429273], [2.85505, 5.185502, 41.455013], [5.38295, 2.439502, 25.403533], [5.38295, 2.439502, 33.429273], [5.38295, 2.439502, 41.455013], [2.63695, 0.306498, 21.390663], [2.63695, 0.306498, 29.416403], [2.63695, 0.306498, 37.442143], [2.63695, 0.306498, 45.467883], [0.10905, 3.052498, 29.416403], [0.10905, 3.052498, 37.442143], [0.10905, 3.052498, 45.467883]]}, "structure_after_relaxing_A": {"symbols": ["O", "O", "O", "O", "O", "O", "O", "O", "O", "O", "O", "O", "O", "O", "O", "O", "O", "O", "O", "O", "O", "O", "O", "O", "O", "O", "O", "O", "O", "O", "O", "O", "O", "Nb", "Nb", "Nb", "Nb", "Nb", "Nb", "Nb", "Nb", "Nb", "Nb", "Nb", "Na", "Na", "Na", "Na", "Na", "Na", "Na", "Na", "Na", "Na", "Na", "O", "O", "O", "O", "O", "O", "O", "O", "O", "O", "O", "O", "O", "O", "O", "O", "O", "O", "O", "O", "O", "O", "O", "O", "O", "O", "O", "O", "O", "O", "O", "O", "O", "O", "O", "O", "O", "O", "O", "Sc", "Sc", "Sc", "Sc", "Sc", "Sc", "Sc", "Sc", "Sc", "Sc", "Sc", "Sc", "Sc", "Y", "Y", "Y", "Y", "Y", "Y", "Y", "Y", "Y", "Y", "Y", "Y", "Y"], "cell": [[5.492, 0.0, 0.0], [0.0, 5.492, 0.0], [0.0, 0.0, 47.474318]], "positions": [[1.088183, 1.477843, 46.903948], [1.157296, 1.586219, 7.504039], [1.14334, 1.625155, 15.277043], [3.903296, 1.159781, 8.052807], [3.910398, 1.19197, 15.841732], [1.576882, 4.314525, 46.878205], [1.588704, 4.332219, 7.504039], [1.609666, 4.371027, 15.285606], [4.334704, 3.905781, 8.052807], [4.333652, 3.934272, 15.837879], [0.409134, 0.123152, 1.905579], [0.378825, 0.0788, 9.723029], [0.403234, 0.101992, 17.498288], [2.351283, 2.899033, 1.994327], [2.367175, 2.8248, 9.723029], [2.340319, 2.834197, 17.506355], [1.133151, 1.634488, 4.16605], [1.157296, 1.586219, 11.942019], [1.204195, 1.515313, 19.818769], [3.914613, 1.189186, 3.600507], [3.903296, 1.159781, 11.39325], [3.857324, 1.07078, 19.131708], [1.618407, 4.407021, 4.170714], [1.588704, 4.332219, 11.942019], [1.705819, 4.381477, 19.846725], [4.364841, 3.939329, 3.616597], [4.334704, 3.905781, 11.39325], [4.435422, 3.824726, 19.046626], [5.106663, 5.437314, 5.83165], [5.113175, 5.4132, 13.61224], [3.113192, 2.695541, 5.847676], [3.124825, 2.6672, 13.61224], [3.288773, 2.569348, 21.280861], [-0.078795, -0.048494, 0.050482], [0.0, 0.0, 7.778423], [0.020768, -0.092467, 15.562246], [2.746, 2.746, 7.778423], [2.724024, 2.656502, 15.558643], [0.026995, -0.09082, 3.923536], [0.0, 0.0, 11.667635], [-0.041061, 0.092966, 19.460538], [2.717036, 2.651962, 3.842982], [2.746, 2.746, 11.667635], [2.847517, 2.880782, 19.446145], [2.748978, 5.297362, 2.049209], [2.76363, 5.35405, 9.723029], [2.75302, 5.349364, 17.421311], [5.497446, 2.559634, 2.040153], [5.47437, 2.60805, 9.723029], [5.500397, 2.565807, 17.392855], [2.748042, 0.110693, 5.872638], [2.72837, 0.13795, 13.61224], [-0.014217, 2.833775, 5.865203], [0.01763, 2.88395, 13.61224], [0.088013, 2.979922, 21.474656], [1.207593, 1.587974, 22.82835], [1.080258, 1.666104, 30.864655], [1.078476, 1.662867, 38.891071], [3.887636, 1.092429, 23.822616], [3.826258, 1.079896, 31.981021], [3.828716, 1.078037, 40.01091], [3.765634, 0.866034, 0.206381], [1.834342, 4.506222, 22.967196], [1.665742, 4.412104, 30.864655], [1.664573, 4.408324, 38.889806], [4.421986, 3.85586, 23.983813], [4.411742, 3.825896, 31.981021], [4.406131, 3.826044, 40.014899], [4.608734, 3.684283, 0.206699], [0.719278, 0.290638, 25.397388], [0.703659, 0.291815, 33.429273], [0.709825, 0.282564, 41.450438], [2.050163, 3.033499, 25.39715], [2.042341, 3.037815, 33.429273], [2.036146, 3.026301, 41.449657], [1.099841, 1.653184, 27.971125], [1.080258, 1.666104, 35.993891], [1.079349, 1.639215, 44.027364], [3.850378, 1.097609, 26.782329], [3.826258, 1.079896, 34.877525], [3.833242, 1.059543, 42.905587], [1.655308, 4.395372, 27.981235], [1.665742, 4.412104, 35.993891], [1.674958, 4.395436, 44.007346], [4.419851, 3.828298, 26.848497], [4.411742, 3.825896, 34.877525], [4.41503, 3.804133, 42.919043], [4.919869, 5.307401, 21.298468], [4.785374, 5.203496, 29.411006], [4.788341, 5.200185, 37.442143], [4.841844, 5.209495, 45.467343], [3.456202, 2.448021, 29.40953], [3.449659, 2.454185, 37.442143], [3.402358, 2.452752, 45.444586], [0.091783, -0.030881, 23.412031], [0.0, 0.0, 31.422838], [-0.000428, -0.003739, 39.443058], [2.724857, 2.762603, 23.423766], [2.746, 2.746, 31.422838], [2.74377, 2.741598, 39.445277], [2.78982, 2.738476, -0.004898], [0.007128, 0.000998, 27.396662], [0.0, 0.0, 35.435708], [0.023126, -0.022427, 43.438397], [2.755696, 2.75027, 27.400066], [2.746, 2.746, 35.435708], [2.729493, 2.722939, 43.449888], [2.889768, 5.194624, 25.318505], [2.85505, 5.185502, 33.429273], [2.861524, 5.171844, 41.455407], [5.381459, 2.442322, 25.385826], [5.38295, 2.439502, 33.429273], [5.374862, 2.427863, 41.452798], [2.670684, 0.35836, 21.511988], [2.63004, 0.303793, 29.413438], [2.63695, 0.306498, 37.442143], [2.64373, 0.279325, 45.477721], [0.116138, 3.053813, 29.403071], [0.10905, 3.052498, 37.442143], [0.078522, 3.011855, 45.482577]]}}, "run_times": ["r²SCAN relaxation of a strained layer in the DFT code, 4 runs (20 atoms): 21 to 47 s each on 16 vCPUs (AMD EPYC, Intel Xeon).", "r²SCAN bands and permittivity of a strained layer in the DFT code, 2 runs (20 atoms): 62 to 74 s each on 16 vCPUs (AMD EPYC, Intel Xeon).", "r²SCAN, HSE06, dielectric-dependent hybrid and spin–orbit levels of a strained layer in the DFT code, 2 runs (20 atoms): 107 to 217 s each on 16 vCPUs (AMD EPYC).", "r²SCAN relaxation of the superlattice (120 atoms): 317 s on 16 vCPUs (Intel Xeon)."]}